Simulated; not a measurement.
{"fragment": "CH3", "formula": "CH3", "covered_by": "CO*, 12 in the cell, or 11.2 a nm²", "face": "RuAl(100)", "about": "Part of a network of reactions for the thermal atomic layer deposition of RuAl on itself. The slab was cut from the crystal at rev-vdW-DF2's lattice (a = 2.993 Å), and is 8.8 Å thick, with its lowest 57% of atoms held and Al outermost. In rev-vdW-DF2 it had the lowest surface energy of 8 endings of 5 low-index faces that aren't polar, each in its smallest cell, at chemical potentials midway between those of the film's equilibria with its two neighbouring solids. In rev-vdW-DF2's tests of this slab with Cl, CO and an adatom, a finer k-mesh than the energies' moved an energy of adsorption by up to 0.02 eV (0.9%), a wider cell (where the site was the same) by 0.02 eV (0.9%), and more held layers by 0.02 eV (1.2%), where the percentages are of those energies' mean size.", "method": "Plane-wave PAW DFT in our DFT code. rev-vdW-DF2 made the structures and vibrations, from starts that learned potentials proposed, and r²SCAN+rVV10, optB88-vdW and RPBE are single points on those structures. optB88-vdW is close kin to rev-vdW-DF2, so their agreement shows little. RPBE has no dispersion, so it binds large fragments too weakly, to the slab and to each other. A star marks what is adsorbed. Energies are electronic, with no zero-point energy unless they say so. PET-MAD ran with D3 dispersion. The slab is Al48Ru36, with its lowest 48 atoms held, in a cell of 1.07 nm² by 25 Å, with a dipole correction. Its k-mesh is 2×2 shifted for structures and 3×3 for energies, which are extrapolated from a Gaussian smearing of 0.2 eV. Each energy had a search for lower electronic states. rev-vdW-DF2's also tested for a magnet, and the other methods have spin only where it found one. In a bond or a structure the slab's atoms are marked (s) and the layer's (l), and z is from the slab's highest atom under the layer alone. Atoms count as bonded within 1.22 times the sum of their covalent radii plus 0.1 Å, and hollows of different stacking aren't told apart. Wavenumbers are with the slab held still, so by the reduced mass the stretch of a bond to one of its atoms is too low, by up to about half where that atom is much the lighter. The layer is held still too, so the stretch of a heavy atom's bond to one of its light atoms can be several times too low. The layer's copies are spectators, and whatever the equation names is added to them. Every structure has that same count, which stay whole on the slab but are arranged anew, and its energy is taken against the layer alone, as its own search arranged it, which needn't be the lowest way. What is added can squeeze the spectators into the rest of a small cell, which can cost more than on a wide face at this coverage. Only a metal atom that is added, bare or in a complex, may bond to spectators, and not if one of its ligands is their like. Any other bond to one counts as another species, and so as another step. Whether such a layer would form, or last at a process's temperature, isn't tested here.", "the_layer_alone_in_rev-vdW-DF2": {"copies_by_their_bonds": {"C to 1 Al": 12}}, "known_errors": ["Against 9 binding energies of H, O and small molecules on Ru, Rh and Ir, derived from measurements, the mean absolute error was 0.33 eV (29% of the mean size) in rev-vdW-DF2, 0.49 (43%) in r²SCAN+rVV10, 0.33 (29%) in optB88-vdW and 0.29 (25%) in RPBE. In rev-vdW-DF2, all of them were too strong. RPBE's error is mostly that of NH₃ and two alkanes, which it binds too weakly or not at all. In rev-vdW-DF2, 7 differences between them of over 0.2 eV (0.61 on average) were 25% off, and 100% had the right sign. So rev-vdW-DF2 missed our pass mark (0.2 eV and 25%, with differences under 50% off and 85% right in sign). Trends between faces are barely tested. No measured case had a halogen, a precursor or a large ligand, or was on Mo or a compound.", "That check is of clean faces. Among spectators only two values were checked, water's binding among O on Ru and CO's barrier to burning among O on Rh (with 0.44 of a layer, against the measured 0.5), and the mean absolute error was 0.18 eV (20% of the mean size) in rev-vdW-DF2, 0.33 (37%) in r²SCAN+rVV10, 0.18 (21%) in optB88-vdW and 0.27 (30%) in RPBE. These are too few for a pass.", "A lower arrangement may exist. A fragment that is no step's reactant has seldom had such a start.", "Of 161 random states and tops on covered faces, a search twice as long from another seed found one lower by over 0.1 eV for 29 (18%), by 1.12 eV at most, and only a higher one for 25. It found one for 1 of the 2 that had none.", "In 14 random cases with no spin in the narrower cells, VASP's r²SCAN+rVV10 gave the saddles' heights over their two ends within 0.008 eV of this program's on average (1.0% of their mean size), and 0.04 eV at worst."], "search": "The learned potential PET-MAD relaxed 68 starts, and then 32 changes to the lowest. Some were set aside, as two spectators came within bonding distance (23 starts). Another learned potential relaxed the lowest again. DFT relaxed 4 of the proposed structures.", "reaction": "CH3(g) → CH3*", "its_energy_eV": {"covered": {"rev-vdW-DF2": -1.07, "r²SCAN+rVV10": -1.11, "optB88-vdW": -0.98, "RPBE": 0.12, "range": "1.23 eV, 150% of their mean size (0.13 eV without RPBE)", "signs": "differ, but only by RPBE's"}, "clean": {"rev-vdW-DF2": -2.35, "r²SCAN+rVV10": -2.12, "optB88-vdW": -2.38, "RPBE": -2.03}}, "rise_from_the_clean_face_eV": {"rev-vdW-DF2": 1.29, "r²SCAN+rVV10": 1.01, "optB88-vdW": 1.41, "RPBE": 2.16, "range": "1.15 eV, 78% of their mean size (0.40 eV without RPBE)", "signs": "agree"}, "in_rev-vdW-DF2": {"bonded": "C to 1 Al", "bonded_on_the_clean_face": "C to 1 Al", "bonds_to_the_slab_Å": {"C1–Al(s)": [2.01]}, "own_bonds_Å": {"C1–H2": 1.1, "C1–H3": 1.1, "C1–H4": 1.09}, "bader_charge_e": -0.71, "bader_charges_e": {"C1": -0.67, "H2": -0.01, "H3": -0.0, "H4": -0.03}, "work_function_eV": {"the_layer_alone": 5.19, "with_it": 5.25}, "to_the_nearest_spectators_Å": ["H3–C(l) 2.70", "C1–O(l) 2.72", "H2–C(l) 2.85"], "structure_Å": "C1 0.00 0.00 2.30; H2 0.66 -0.77 2.74; H3 0.28 0.95 2.78; H4 -1.01 -0.23 2.65; Al(s) 0.15 0.07 0.30; C(l) 1.82 3.06 2.08; O(l) 2.64 0.62 2.16; C(l) 3.20 -1.89 2.08"}, "run_times": ["a search for a fragment's layers with the learned potential PET-MAD (132 atoms): 3,800 s on 16 vCPUs (AMD EPYC).", "anneals by molecular dynamics, and relaxations with a learned potential, and not DFT (108 atoms): 190 s on one shared H100.", "relaxations with a learned potential, and not DFT, 2 runs (108 to 112 atoms): 1 to 2 s each on one shared H100.", "rev-vdW-DF2 relaxation of a slab in our DFT code, 9 runs (108 to 112 atoms): 61 to 234 s each on 16 vCPUs (AMD EPYC, Intel Xeon).", "rev-vdW-DF2 single point on a slab in our DFT code, with a search for lower electronic states, 3 runs (108 to 112 atoms): 19 to 284 s each on 16 vCPUs (AMD EPYC).", "a search for a fragment's poses with the learned potential PET-MAD (88 atoms): 96 s on 16 vCPUs (Intel Xeon).", "a search for a fragment's poses among spectators with the learned potential PET-MAD (112 atoms): 353 s on 16 vCPUs (Intel Xeon).", "r²SCAN+rVV10 single point on a slab in our DFT code, with a search for lower electronic states, 2 runs (108 to 112 atoms): 105 to 255 s each on 16 vCPUs (AMD EPYC, Intel Xeon).", "optB88-vdW single point on a slab in our DFT code, with a search for lower electronic states, 2 runs (108 to 112 atoms): 43 to 50 s each on 16 vCPUs (AMD EPYC).", "RPBE single point on a slab in our DFT code, with a search for lower electronic states, 2 runs (108 to 112 atoms): 37 to 85 s each on 16 vCPUs (AMD EPYC, Intel Xeon).", "rev-vdW-DF2 force constants of an adsorbate by finite differences in our DFT code (112 atoms): 282 s on 16 vCPUs (AMD EPYC)."]}